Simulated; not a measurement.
{"material": "amorphous SiO₂/largely crystalline HfO₂ with an oxide layer of 75% Ge and 25% Ca", "family": "dipole layers between amorphous silica and largely crystalline hafnia", "design": {"dopant": "Ge", "codopant": "Ca", "share": 25}, "added_cations_1e14_per_cm2": {"Ca": 1.81, "Ge": 5.44}, "method": "Learned potentials made this structure. NEP89 quenched the two films, and PET-MAD relaxed them, and then, with every mass set to 25 u, melted the middle of the stack at 5000 K, held it at 3200 K for 4.5 ps, cooled it to 1400 K in 9 ps and then to 100 K, and relaxed it. r²SCAN at 500 eV (PAW, Γ point, dipole correction) then relaxed it for up to 12 steps, towards 0.12 eV/Å. Atoms tagged 0 stayed where the potentials put them, and those tagged 2 moved as one body. The undoped stacks' and crystalline oxides' values were calculated beforehand in the DFT code, with the same PAW files. A threshold shift is the vacuum step of a blank, which is the same stack with a layer of HfO₂, less this stack's.", "check_against_measurements": "This method missed its check: for six elements, differences between mean shifts were 0.32 V off, where 0.25 was allowed and predicting no change gives 0.44. That supports a large change's direction, and not its size. The other quantities are unchecked. No measured shift was compared for Ca. No measured shift was compared for Ge.", "limits": "There is no silicon channel, gate metal or fixed charge, and the layer was put at the interface by hand. The potentials have no explicit long-range electrostatics. PET-MAD's energies favour large dipoles more than r²SCAN's do, so it probably exaggerates differences between layers. The slab's free faces can set its gap. The melt's height is fixed by an assumed volume for each oxide, which the added thickness mostly repeats.", "note": "This is one small glass. Its step scatters from glass to glass by 0.6 to 1.2 V, depending on the layer, so only the mean of many is a prediction. A state's shares are as the DFT code divides it among the atoms, and another division would give other shares.", "zero_of_the_shifts": "The blank only adds HfO₂ to HfO₂, which should shift nothing, yet its vacuum step lies 0.26 ± 0.05 V from that of the stack with no layer, for an unknown cause. So the zero of these shifts is unsure by about that much, and those from the blank were mostly more negative than the measured ones. This layer's mean shift is negative from the blank and positive from the stack with no layer, so the calculation doesn't show which way it moves a threshold.", "threshold_shift_of_all_cells_V": {"mean": -0.26, "standard_error": 0.087, "cells": 128, "mean_from_the_stack_with_no_layer": 0.005}, "r2SCAN": {"vacuum_step_hafnia_less_silica_eV": 0.127, "slab_gap_eV": 3.318, "highest_filled_state_shares": {"O": 0.96, "Si": 0.0, "Hf": 0.02, "Ca": 0.0, "Ge": 0.02}, "lowest_empty_state_shares": {"O": 0.58, "Si": 0.39, "Hf": 0.0, "Ca": 0.02, "Ge": 0.01}, "threshold_shift_V": -2.513, "largest_force_left_eV_per_angstrom": 0.102, "dopants": {"Ca": {"effective_coordination_number": 5.86, "oxygen_bond_angstrom": 2.375, "share_of_its_oxygens_on_Si": 0.38, "share_of_its_oxygens_on_Hf": 0.77}, "Ge": {"effective_coordination_number": 4.11, "oxygen_bond_angstrom": 1.76, "share_of_its_oxygens_on_Si": 0.26, "share_of_its_oxygens_on_Hf": 0.65}}, "Si_O_Si_bridges": 42, "oxygens_on_one_Si": 11, "O_O_bonds": 0}, "structure_from_the_learned_potentials": {"cell_angstrom": [10.5, 10.5, 29.0], "elements": "O Si Si Si O O O Si O O O Si Si O Si O Si Si Si O Si O O Si O O O Si Si O O O O O Si O O Si O O Si O O O O Si O O Si O O O O Si O Si O O O Si Si O O Si O O O O O O O O Hf O O Hf O O O O Hf O O Hf Hf O Hf O O O Hf O Hf O O O O O Hf O Hf O O O Hf O O Hf O O Hf Hf O O Hf O O O O Hf Hf O O O O Hf O Hf O O Hf O O O Hf O O O Hf O Hf O O Hf Ca O Ge O O O O Ge O O O O Ge O Ca O O O Ge Ge Ge O", "tags": "1110001111100100011011100101100111000101100000110010101100000111001000012121221112122112221111122121211122121111212222112211112222121122222211211111111111111111111111", "positions_angstrom": [[1.166, 2.895, 13.583], [3.982, 4.561, 11.365], [6.338, 7.458, 9.144], [1.159, 3.825, 5.948], [6.919, 7.622, 5.964], [6.469, 1.469, 6.185], [10.104, 4.088, 9.871], [8.925, 3.543, 10.919], [9.726, 0.129, 13.157], [4.903, 9.706, 13.436], [1.235, 6.706, 13.509], [8.874, 3.632, 6.274], [10.361, 4.846, 8.449], [3.312, 3.307, 12.102], [3.841, 4.795, 5.752], [1.033, 4.197, 7.535], [7.846, 0.888, 6.863], [7.288, 1.239, 9.866], [4.722, 10.042, 9.854], [4.77, 3.497, 5.353], [6.843, 5.608, 11.671], [8.187, 0.371, 10.876], [4.709, 7.075, 18.188], [8.081, 8.376, 6.848], [1.217, 0.791, 8.185], [8.247, 4.857, 11.56], [1.856, 8.238, 7.366], [6.206, 10.052, 14.292], [0.737, 10.32, 9.359], [8.982, 2.022, 6.567], [10.392, 9.069, 8.817], [5.543, 4.666, 11.779], [5.504, 8.641, 9.858], [2.745, 8.539, 12.854], [2.26, 1.358, 7.082], [3.602, 4.779, 7.351], [3.718, 9.927, 8.575], [8.339, 10.348, 12.373], [2.317, 4.683, 5.16], [7.721, 2.779, 10.066], [2.714, 2.573, 13.42], [7.567, 8.204, 8.407], [1.594, 2.268, 5.933], [10.159, 4.002, 5.322], [4.715, 6.122, 5.43], [6.066, 3.047, 6.236], [3.227, 5.999, 11.729], [5.702, 0.849, 9.922], [0.318, 7.854, 7.841], [0.245, 6.421, 8.615], [0.923, 10.331, 10.871], [8.157, 9.908, 6.306], [2.88, 0.932, 13.149], [4.162, 3.597, 8.293], [9.405, 2.631, 12.125], [2.791, 6.82, 13.11], [7.372, 3.883, 5.712], [3.384, 2.216, 7.894], [7.768, 0.681, 8.448], [3.17, 9.232, 7.199], [5.41, 7.195, 6.44], [3.959, 4.143, 9.787], [6.752, 6.472, 10.311], [3.535, 10.014, 12.684], [5.585, 6.609, 7.955], [2.811, 0.039, 6.306], [3.751, 10.161, 11.103], [9.612, 7.793, 6.72], [8.996, 4.578, 7.596], [4.389, 8.449, 6.508], [5.712, 3.369, 7.808], [3.702, 6.195, 14.29], [4.231, 10.47, 23.412], [3.44, 3.272, 14.714], [5.703, 10.471, 22.027], [5.803, 8.711, 18.682], [2.938, 8.728, 23.784], [8.223, 6.969, 21.833], [0.5, 1.042, 15.62], [4.379, 4.923, 19.5], [3.067, 10.416, 19.685], [8.226, 3.47, 21.834], [4.335, 8.714, 20.083], [4.231, 3.471, 23.415], [6.815, 5.223, 22.318], [6.784, 0.172, 18.415], [9.99, 2.002, 13.976], [5.698, 6.972, 22.025], [0.132, 1.72, 23.835], [0.131, 8.722, 23.837], [5.924, 5.352, 17.986], [1.021, 8.656, 16.079], [8.406, 3.525, 19.692], [9.462, 1.815, 19.727], [9.687, 5.267, 19.746], [2.977, 10.472, 21.826], [5.379, 8.719, 23.84], [1.712, 8.938, 20.112], [9.483, 3.47, 23.415], [3.179, 0.162, 15.536], [1.564, 5.225, 22.313], [7.063, 1.748, 20.267], [4.418, 1.683, 19.783], [9.71, 5.092, 15.178], [1.568, 1.723, 22.311], [0.447, 6.974, 22.022], [6.904, 8.662, 14.731], [6.818, 1.721, 22.32], [7.099, 5.269, 20.129], [1.905, 1.62, 20.173], [0.755, 5.236, 18.377], [8.413, 6.896, 19.734], [5.703, 3.472, 22.028], [1.888, 5.149, 20.194], [1.567, 8.723, 22.31], [0.452, 10.472, 22.021], [0.129, 5.222, 23.837], [5.376, 5.222, 23.841], [9.608, 8.508, 19.858], [3.07, 3.355, 19.729], [9.481, 6.971, 23.414], [8.229, 10.465, 21.834], [1.824, 3.519, 18.192], [9.676, 10.203, 18.07], [6.78, 3.333, 18.425], [8.499, 10.498, 19.66], [2.975, 3.473, 21.83], [9.486, 10.469, 23.414], [8.189, 5.223, 23.788], [8.192, 1.723, 23.789], [0.489, 8.642, 18.392], [2.935, 5.227, 23.784], [8.639, 2.645, 15.263], [7.279, 5.077, 16.517], [6.816, 8.721, 22.318], [2.971, 6.98, 21.828], [0.45, 3.473, 22.022], [2.939, 1.724, 23.783], [4.228, 6.973, 23.413], [5.379, 1.721, 23.84], [3.398, 6.785, 19.717], [7.108, 8.748, 20.226], [8.189, 8.72, 23.791], [0.293, 6.679, 15.445], [0.324, 8.672, 12.561], [7.159, 7.164, 18.205], [3.333, 4.89, 15.493], [9.551, 3.79, 17.721], [6.878, 6.461, 13.045], [4.325, 9.978, 17.925], [1.77, 10.398, 17.932], [4.502, 0.599, 16.576], [4.556, 4.868, 16.662], [4.826, 2.099, 17.338], [1.896, 6.975, 18.459], [10.128, 6.858, 17.48], [8.659, 4.137, 16.178], [5.926, 0.362, 15.624], [0.298, 1.78, 17.964], [8.286, 8.717, 12.192], [7.154, 0.424, 13.304], [1.766, 5.404, 16.153], [7.876, 7.726, 13.642], [1.58, 10.3, 16.135], [5.933, 1.783, 18.802], [9.459, 7.691, 14.273]]}, "structure_after_r2SCAN": {"cell_angstrom": [10.5, 10.5, 29.0], "elements": "O Si Si Si O O O Si O O O Si Si O Si O Si Si Si O Si O O Si O O O Si Si O O O O O Si O O Si O O Si O O O O Si O O Si O O O O Si O Si O O O Si Si O O Si O O O O O O O O Hf O O Hf O O O O Hf O O Hf Hf O Hf O O O Hf O Hf O O O O O Hf O Hf O O O Hf O O Hf O O Hf Hf O O Hf O O O O Hf Hf O O O O Hf O Hf O O Hf O O O Hf O O O Hf O Hf O O Hf Ca O Ge O O O O Ge O O O O Ge O Ca O O O Ge Ge Ge O", "tags": "1110001111100100011011100101100111000101100000110010101100000111001000012121221112122112221111122121211122121111212222112211112222121122222211211111111111111111111111", "positions_angstrom": [[1.301, 2.804, 13.595], [4.075, 4.499, 11.375], [6.364, 7.42, 9.15], [1.159, 3.825, 5.948], [6.919, 7.622, 5.964], [6.469, 1.469, 6.185], [10.138, 4.051, 9.851], [9.004, 3.473, 10.938], [9.899, 0.01, 13.072], [5.124, 9.651, 13.319], [1.383, 6.593, 13.53], [8.874, 3.632, 6.274], [10.361, 4.846, 8.449], [3.415, 3.237, 12.098], [3.841, 4.795, 5.752], [1.033, 4.197, 7.535], [7.846, 0.888, 6.863], [7.328, 1.166, 9.903], [4.728, 9.985, 9.865], [4.77, 3.497, 5.353], [6.928, 5.544, 11.648], [8.265, 0.255, 10.84], [4.862, 6.847, 18.19], [8.081, 8.376, 6.848], [1.217, 0.791, 8.185], [8.339, 4.804, 11.561], [1.856, 8.238, 7.366], [6.376, 9.982, 14.263], [0.76, 10.305, 9.365], [8.982, 2.022, 6.567], [10.392, 9.069, 8.817], [5.65, 4.574, 11.732], [5.492, 8.573, 9.853], [2.909, 8.45, 12.95], [2.26, 1.358, 7.082], [3.602, 4.779, 7.351], [3.718, 9.927, 8.575], [8.49, 10.235, 12.333], [2.317, 4.683, 5.16], [7.773, 2.7, 10.128], [2.848, 2.484, 13.422], [7.567, 8.204, 8.407], [1.594, 2.268, 5.933], [10.159, 4.002, 5.322], [4.715, 6.122, 5.43], [6.066, 3.047, 6.236], [3.367, 5.947, 11.762], [5.74, 0.767, 9.966], [0.318, 7.854, 7.841], [0.245, 6.421, 8.615], [1.023, 10.253, 10.863], [8.157, 9.908, 6.306], [3.041, 0.854, 13.171], [4.162, 3.597, 8.293], [9.541, 2.55, 12.107], [2.942, 6.73, 13.169], [7.372, 3.883, 5.712], [3.384, 2.216, 7.894], [7.768, 0.681, 8.448], [3.17, 9.232, 7.199], [5.41, 7.195, 6.44], [3.973, 4.133, 9.786], [6.826, 6.418, 10.287], [3.677, 9.927, 12.715], [5.585, 6.609, 7.955], [2.811, 0.039, 6.306], [3.762, 10.05, 11.115], [9.612, 7.793, 6.72], [8.996, 4.578, 7.596], [4.389, 8.449, 6.508], [5.712, 3.369, 7.808], [3.844, 6.074, 14.336], [4.418, 10.227, 23.397], [3.596, 3.146, 14.707], [5.89, 10.228, 22.012], [5.964, 8.472, 18.682], [3.125, 8.485, 23.769], [8.41, 6.726, 21.817], [0.685, 0.825, 15.534], [4.543, 4.686, 19.499], [3.244, 10.189, 19.682], [8.414, 3.227, 21.819], [4.52, 8.486, 20.079], [4.418, 3.228, 23.399], [7.002, 4.98, 22.303], [6.937, -0.057, 18.388], [10.158, 1.845, 13.954], [5.885, 6.729, 22.01], [0.319, 1.477, 23.82], [0.318, 8.479, 23.822], [6.078, 5.132, 17.99], [1.151, 8.447, 16.048], [8.564, 3.291, 19.681], [9.628, 1.593, 19.692], [9.852, 5.032, 19.736], [3.165, 10.229, 21.811], [5.566, 8.476, 23.825], [1.901, 8.702, 20.077], [9.67, 3.227, 23.4], [3.351, -0.126, 15.499], [1.752, 4.982, 22.298], [7.245, 1.498, 20.246], [4.596, 1.438, 19.813], [9.784, 4.932, 15.14], [1.755, 1.48, 22.296], [0.634, 6.731, 22.007], [7.048, 8.583, 14.716], [7.005, 1.478, 22.305], [7.27, 5.036, 20.102], [2.078, 1.383, 20.141], [0.912, 5.009, 18.376], [8.584, 6.666, 19.726], [5.89, 3.229, 22.012], [2.058, 4.911, 20.172], [1.754, 8.48, 22.295], [0.639, 10.229, 22.006], [0.316, 4.979, 23.822], [5.563, 4.979, 23.825], [9.792, 8.272, 19.837], [3.235, 3.12, 19.712], [9.668, 6.728, 23.399], [8.416, 10.222, 21.819], [1.978, 3.304, 18.172], [9.837, 9.981, 18.05], [6.919, 3.095, 18.425], [8.659, 10.273, 19.638], [3.163, 3.23, 21.815], [9.673, 10.226, 23.398], [8.376, 4.98, 23.773], [8.379, 1.48, 23.774], [0.656, 8.423, 18.383], [3.123, 4.984, 23.769], [8.808, 2.439, 15.236], [7.369, 4.807, 16.481], [7.003, 8.478, 22.302], [3.158, 6.738, 21.813], [0.637, 3.23, 22.007], [3.126, 1.481, 23.768], [4.415, 6.73, 23.398], [5.566, 1.478, 23.825], [3.554, 6.559, 19.706], [7.294, 8.513, 20.2], [8.376, 8.478, 23.775], [0.395, 6.486, 15.453], [0.48, 8.55, 12.636], [7.32, 6.924, 18.19], [3.468, 4.74, 15.508], [9.696, 3.585, 17.682], [6.943, 6.411, 13.011], [4.486, 9.725, 17.891], [1.932, 10.196, 17.891], [4.631, 0.383, 16.574], [4.66, 4.671, 16.695], [4.898, 1.873, 17.381], [2.058, 6.742, 18.438], [10.283, 6.646, 17.467], [8.79, 3.929, 16.159], [6.044, 0.293, 15.576], [0.466, 1.562, 17.944], [8.415, 8.606, 12.177], [7.364, 0.348, 13.31], [1.873, 5.203, 16.119], [7.997, 7.623, 13.63], [1.737, 10.078, 16.104], [6.086, 1.546, 18.802], [9.582, 7.527, 14.242]]}, "run_times": ["melt and quench of 2 cells with the learned potential PET-MAD, 64 runs (166 atoms): 2,285 to 4,811 s each on 4 vCPUs (AMD EPYC, Intel Xeon).", "r²SCAN relaxation, 128 runs (166 atoms): 95 to 694 s each on 16 vCPUs (AMD EPYC, Intel Xeon).", "HSE06 single point, 4 runs (166 atoms): 393 to 558 s each on 16 vCPUs (AMD EPYC)."]}